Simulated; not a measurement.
{"formula": "NiCr2Te2", "space_group": "Ibam", "property": "band gap", "method": {"name": "HSE06, without phonons or spin–orbit coupling", "program": "dft", "known_error": "In our tests on 44 magnetic insulators of 3d metals, HSE06 missed the measured gap, mostly an edge of absorption, by 0.7 eV on average, and was usually too wide."}, "notes": ["Whether the gap is direct is judged in the zone of the magnetic cell, which is twice as large as the crystal's primitive cell and folds its bands.", "Spin–orbit coupling, which is left out, may narrow or close this gap.", "In our tests on 257 tellurides, it took 0.2 eV off the gap in the median, and up to 0.6.", "HSE06 can open a false gap in a magnetic chalcogenide, pnictide or intermetallic compound of V, Cr, Fe, Co or Ni that is really a metal, or make a real gap far too wide: in one of our tests three times the measured one.", "HSE06 with spin–orbit coupling isn't set up here for magnets.", "The remaining notes are on the crystal's structure and ground state.", "r²SCAN+rVV10 can give a metal moments that are too large, or that the real one lacks, and can choose the wrong order.", "r²SCAN's large moments on Cr made several metals' volumes over 5% too large in our tests.", "r²SCAN puts the magnetic metals Cr, Fe and Co too low in energy beside many of their compounds, so this crystal's energy above the hull may be too high."], "caution": "The crystal's structure or ground state is in some doubt; see the notes after the results.", "values": {"band_gap_eV": 0.21, "gap_type": "indirect", "least_direct_gap_eV": 0.37, "band_gap_with_spin_orbit_eV": null}, "structure": {"cell": {"a": 6.252, "b": 13.348, "c": 4.919}, "sites": [["Ni", "4a", 0, 0, 0.25], ["Cr", "8j", 0.141, 0.4312, 0], ["Te", "8j", 0.2254, 0.1366, 0]], "relaxed_in": "r²SCAN+rVV10", "starting_structure": "a calculated one from the Alexandria database"}, "ground_state": {"method": "r²SCAN+rVV10", "program": "dft", "energy_above_hull_meV_per_atom": 116, "band_gap_eV": 0.0, "band_gap_with_spin_orbit_eV": 0.0, "magnetic_order": "antiferromagnetic"}, "notes_on_the_results": {"notes": ["The remaining notes are on the crystal's structure and ground state.", "In its magnetic order, a distortion strains the crystal by up to 0.3%, which is averaged out in the structure that is given."]}, "run_times": {"this_property": ["HSE06 single point with band energies, 4 runs (20 atoms, 36 k-points, spin-polarised): from 79 s (bands at 14 k-points) to 86 s (bands at 15 k-points) on 32 vCPUs (Intel Xeon), summing to 5.5 min.", "PBEsol+U single point, 2 runs (20 atoms, 9 k-points, spin-polarised): 8 to 12 s each on 4 vCPUs (AMD EPYC).", "PBEsol+U search for the lowest filling of the orbitals (20 atoms, 9 k-points, spin-polarised, light settings): 9 s on 4 vCPUs (AMD EPYC).", "Together these used 2.9 vCPU-hours."]}}